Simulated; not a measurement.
{"series": "XPS lines: A vacancy of N, in a stack of amorphous Al₂O₃ between TiN(001) electrodes with 5.2 more O per nm², by its depth", "what_changes": "its depth. The atom with the hole differs too, as each member says", "about": "These values are gathered from the members' own records, and the series may have further members that aren't given here. A pair of members is compared in the methods that have both. The methods disagree on it if two put it in opposite orders, each by more than any stated margin, and it's otherwise too close to tell if one is within that margin. Signs are counted likewise. A percentage is null where the mean size is within the margin. Agreement between methods doesn't show that they're right.", "quantities": [{"quantity": "the change that the defect makes in an atom's Ti 2p binding energy, in eV", "methods_and_checks": ["XPS binding energies by ΔSCF in VASP 6.6.1, with plane waves to 420 eV and PAW potentials, in the meta-GGA r²SCAN, the meta-GGA LAK and the GGA PBEsol, each self-consistent. A binding energy is the total energy with one core electron taken from one atom, less the ground state's, with the atoms held. The valence electrons relax about the hole. The hole is spherical and has no spin, and the other core electrons are frozen, so there are no multiplets, spin–orbit splittings, satellites or widths. The structures were relaxed beforehand in our DFT code's r²SCAN. The runs have the one k-point (¼, ¼, 0), 0.2 eV of Gaussian smearing and no spin. The electron goes to the Fermi level, so the cell stays neutral. The hole's periodic images are removed by this study's own model of a Gaussian charge between grounded plates, with the oxide's calculated optical permittivity. The metal's electrons screen the hole, partly on its own atom, whose gain is counted in the bands within about 1 eV of the Fermi level. Holes are made only in the metal and within about 5.5 Å of it, since in so small a cell a further one and its images can pull the oxide's conduction band down to the Fermi level. The defect has the lowest form that a search found near its site, from starts that were built by rule or proposed by learned potentials. It's named as it was built, and its bonds show what it became. Only a few of the added and near atoms have a hole. Most near ones were picked for a bond to an added atom or for the largest change of their potential in our DFT code, so they aren't typical. The Fermi level sets its charge. Its own images are removed by that model too, with the static permittivity and a charge that is fitted to the far atoms' levels. Each binding energy is calculated as a difference from the same line in a gas, and put on an absolute scale by the measured Ti 2p₃/₂ at 465.4 eV in TiCl₄ (as given in Kahk, Faraday Discuss., 236, 364, 2022). A shift uses no measured value. Against measurements, this study's HSE06 values (r²SCAN's at metals) were off on average by 0.32 eV (28.4%) in 55 shifts of atoms at interfaces or defects (with the right sign in 50 of the 51 of 0.3 eV or more), 0.33 eV (12.1%) in 16 shifts between layers (with the right sign in 16 of the 16 of 0.3 eV or more) and 0.42 eV (42% of a typical shift of 1 eV) in 38 lines counted from another element's or from a metal's Fermi level. Our marks are 25% with nine right signs in ten for each of the first two groups, and 0.5 eV for the third. By those, the first misses. Without GeO₂'s values, whose miss led us to change Ge's PAW file, the first group was 0.29 eV (26.6%) off, and the first misses. 49 more measured values have no calculated one. A measured peak's assignment to a bonding is itself often inferred, and some were measured on another shell, as Ga's and Ge's 3d. As a test of the frozen core, HSE06's shifts between gas molecules were set against all-electron ΔSCF in PySCF: Ti 2p was, in one shift, 0.29 eV (7%) too large. Each value is one atom's, in one small model, and atoms of one bonding differ by a few tenths of an eV in a glass. The core is frozen but for the hole."], "members": [{"member": "a vacancy of N (built at N63), 4.3 Å into the electrode from the electrode's outer plane at interface 1: Ti57, 2.2 Å from the defect's centre, with bonds to five N", "r²SCAN": -0.31, "LAK": -0.3, "PBEsol": -0.31}, {"member": "a vacancy of N (built at N121), in the electrode's outer plane at interface 1: Ti128, 2.2 Å from the defect's centre, with bonds to four N and two O", "note": "With the defect, O198 lies 2.1 Å from its own site in the clean stack; O149 lies 3.0 Å from its own site in the clean stack; O149 has moved onto the site of N121; 7 bonds beyond the defect's own atoms have formed or broken, so the changes include a rearrangement of the stack.", "r²SCAN": -0.05, "LAK": -0.06, "PBEsol": -0.03}], "agreement": {"margin": 0.1, "all methods": {"on_each_member's_sign": {"agree": 1, "disagree": 0, "too_close_to_tell": 1}, "on_each_pair's_order": {"agree": 1, "disagree": 0}}, "LAK against r²SCAN": {"on_each_member's_sign": {"agree": 1, "disagree": 0, "too_close_to_tell": 1}, "on_each_pair's_order": {"agree": 1, "disagree": 0}, "mean_difference": 0.0, "mean_absolute_difference_as_percent_of_the_mean_size": 5.6, "mean_absolute_difference_in_changes_between_members_as_percent_of_their_mean_size": 7.7}, "PBEsol against r²SCAN": {"on_each_member's_sign": {"agree": 1, "disagree": 0, "too_close_to_tell": 1}, "on_each_pair's_order": {"agree": 1, "disagree": 0}, "mean_difference": 0.01, "mean_absolute_difference_as_percent_of_the_mean_size": 5.6, "mean_absolute_difference_in_changes_between_members_as_percent_of_their_mean_size": 7.7}}}]}